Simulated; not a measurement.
{"formula": "Co2(AsO4)Cl", "space_group": "P2_1/m", "property": "band gap", "method": {"name": "HSE06, without phonons or spin–orbit coupling", "program": "dft", "known_error": "In our tests on 44 magnetic insulators of 3d metals, HSE06 missed the measured gap, mostly an edge of absorption, by 0.7 eV on average, and was usually too wide."}, "notes": ["Whether the gap is direct is judged in the zone of the magnetic cell, which is twice as large as the crystal's primitive cell and folds its bands.", "Excitations within a partly filled d shell can absorb light far below this gap.", "The remaining notes are on the crystal's structure and ground state.", "r²SCAN+U can choose the wrong magnetic order, or give one to a crystal that really has none."], "structure": {"cell": {"a": 4.979, "b": 6.672, "c": 6.791, "beta": 90.77}, "sites": [["Co", "2a", 0, 0, 0], ["Co", "2e", 0.3485, 0.25, 0.2649], ["As", "2e", 0.4928, 0.25, 0.7622], ["O", "2e", 0.2451, 0.25, 0.9396], ["O", "2e", 0.33, 0.25, 0.5494], ["O", "4f", 0.3079, 0.5468, 0.1989], ["Cl", "2e", 0.8352, 0.25, 0.2424]], "relaxed_in": "r²SCAN+U (U = 2.3 eV on Co)", "starting_structure": "a measured one from the Crystallography Open Database"}, "values": {"band_gap_eV": 4.48, "gap_type": "indirect", "least_direct_gap_eV": 4.56, "sizes_of_the_largest_moments_within_atomic_spheres_μB": {"Co": 2.61}}, "ground_state": {"method": "r²SCAN+U", "program": "dft", "energy_above_hull_meV_per_atom": 0, "band_gap_eV": 3.4, "magnetic_order": "antiferromagnetic"}, "run_times": {"this_property": ["HSE06 single point with band energies (32 atoms, 18 k-points, bands at 7 k-points, spin-polarised): 2.6 min on 16 vCPUs (AMD EPYC)."]}}